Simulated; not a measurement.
{"material": "amorphous SiO₂/largely crystalline HfO₂ with an oxide layer of 75% Eu and 25% Ga", "family": "dipole layers between amorphous silica and largely crystalline hafnia", "design": {"dopant": "Ga", "codopant": "Eu", "share": 75}, "added_cations_1e14_per_cm2": {"Eu": 5.44, "Ga": 1.81}, "method": "Learned potentials made this structure. NEP89 quenched the two films, and PET-MAD relaxed them, and then, with every mass set to 25 u, melted the middle of the stack at 5000 K, held it at 3200 K for 4.5 ps, cooled it to 1400 K in 9 ps and then to 100 K, and relaxed it. r²SCAN in VASP at 420 eV (PAW, Γ point, dipole correction) then relaxed it for up to 12 steps, towards 0.12 eV/Å. Atoms tagged 0 stayed where the potentials put them, and those tagged 2 moved as one body. A threshold shift is the vacuum step of a blank, which is the same stack with a layer of HfO₂, less this stack's. The learned potential is poor for open 4f shells, so it melted Y in place of Eu, and only the DFT relaxation tells the two apart. There Eu is trivalent, with its 4f electrons held in the core, so their levels are left out of the gap. Our DFT code has no PAW file of Eu, Gd or Yb with 4f in the core, so VASP calculated these cells. The undoped ones are our DFT code's.", "check_against_measurements": "This method missed its check: for six elements, differences between mean shifts were 0.32 V off, where 0.25 was allowed and predicting no change gives 0.44. That supports a large change's direction, and not its size. The other quantities are unchecked. No measured shift was compared for Eu. No measured shift was compared for Ga.", "limits": "There is no silicon channel, gate metal or fixed charge, and the layer was put at the interface by hand. The potentials have no explicit long-range electrostatics. PET-MAD's energies favour large dipoles more than r²SCAN's do, so it probably exaggerates differences between layers. The slab's free faces can set its gap. The melt's height is fixed by an assumed volume for each oxide, which the added thickness mostly repeats.", "note": "This is one small glass. Its step scatters from glass to glass by 0.6 to 1.2 V, depending on the layer, so only the mean of many is a prediction. A state's shares are of its weight inside VASP's PAW spheres, and another division would give other shares.", "zero_of_the_shifts": "The blank only adds HfO₂ to HfO₂, which should shift nothing, yet its vacuum step lies 0.26 ± 0.05 V from that of the stack with no layer, for an unknown cause. So the zero of these shifts is unsure by about that much, and those from the blank were mostly more negative than the measured ones.", "threshold_shift_of_all_cells_V": {"mean": -0.338, "standard_error": 0.074, "cells": 128, "mean_from_the_stack_with_no_layer": -0.073}, "r2SCAN": {"vacuum_step_hafnia_less_silica_eV": -0.441, "slab_gap_eV": 4.327, "highest_filled_state_shares": {"O": 0.94, "Si": 0.0, "Hf": 0.06, "Eu": 0.0, "Ga": 0.0}, "lowest_empty_state_shares": {"O": 0.27, "Si": 0.06, "Hf": 0.48, "Eu": 0.12, "Ga": 0.07}, "threshold_shift_V": -1.249, "largest_force_left_eV_per_angstrom": 0.206, "dopants": {"Eu": {"effective_coordination_number": 5.08, "oxygen_bond_angstrom": 2.276, "share_of_its_oxygens_on_Si": 0.35, "share_of_its_oxygens_on_Hf": 0.65}, "Ga": {"effective_coordination_number": 4.35, "oxygen_bond_angstrom": 1.889, "share_of_its_oxygens_on_Si": 0.22, "share_of_its_oxygens_on_Hf": 0.78}}, "Si_O_Si_bridges": 43, "oxygens_on_one_Si": 10, "O_O_bonds": 0}, "structure_from_the_learned_potentials": {"cell_angstrom": [10.5, 10.5, 29.0], "elements": "O O O O O O O O O Si O O Si Si O Si Si Si O O O O O O O Si O O O O O Si O O O O O O O O O O Si Si Si O Si O O O Si O O O Si Si O O Si Si Si O Si O Si Si O O Si O Si Si O Hf O O O O O O O Hf Hf O O O Hf Hf O Hf O O O Hf Hf O Hf O O O Hf O O O O O O Hf O O O O Hf O O Hf O Hf Hf O O O O Hf O Hf O O O O O Hf O Hf Hf O Hf Hf O Hf O Hf O O O O Eu Eu Eu Eu Eu Eu O Ga Ga O O O O O O O O O", "tags": "10010001001010111010110111011000110111100011001000000010111011111011000022212112122111212112221111111212121121222111112212211211122222122122212211111111111111111111", "positions_angstrom": [[4.034, 0.843, 9.609], [7.977, 2.748, 6.844], [0.426, 9.484, 7.426], [5.412, 7.497, 12.749], [2.584, 2.646, 5.716], [4.185, 0.449, 6.177], [9.515, 9.741, 5.239], [1.828, 5.432, 10.005], [2.039, 4.202, 7.743], [7.746, 1.691, 8.039], [1.835, 9.152, 12.503], [6.371, 1.012, 7.583], [2.462, 1.337, 9.474], [0.568, 9.525, 5.8], [8.396, 5.7, 14.325], [5.389, 5.36, 9.591], [1.463, 4.102, 10.936], [9.56, 9.828, 8.214], [6.477, 0.219, 10.194], [1.297, 8.131, 5.302], [8.7, 6.206, 9.973], [6.358, 2.423, 11.86], [8.597, 4.931, 5.602], [9.73, 7.017, 11.913], [7.646, 2.33, 9.528], [9.421, 0.48, 12.916], [0.085, 3.268, 6.214], [7.8, 4.777, 11.837], [5.896, 6.805, 10.086], [8.351, 9.051, 7.458], [9.152, 0.88, 8.044], [5.559, 10.349, 6.835], [5.763, 4.262, 13.528], [10.337, 4.392, 11.225], [2.138, 6.81, 7.478], [1.635, 0.3, 10.414], [9.549, 9.164, 9.784], [8.541, 1.076, 11.684], [3.138, 2.959, 14.999], [9.245, 4.48, 8.186], [2.243, 1.184, 7.869], [7.773, 6.522, 7.553], [9.187, 5.518, 11.356], [5.924, 7.887, 11.271], [9.147, 3.828, 6.678], [1.614, 5.299, 5.42], [6.334, 4.077, 12.051], [8.038, 7.598, 5.217], [1.598, 0.23, 5.467], [6.657, 4.666, 8.813], [1.607, 3.85, 6.224], [4.051, 5.562, 8.736], [10.165, 6.702, 6.582], [6.602, 9.758, 5.696], [7.245, 1.481, 10.846], [1.216, 6.734, 6.143], [3.179, 0.835, 12.585], [7.475, 8.34, 15.128], [5.091, 10.11, 9.579], [2.69, 1.112, 6.299], [9.528, 5.036, 15.228], [1.986, 2.803, 10.046], [9.072, 8.486, 11.225], [4.796, 9.007, 10.769], [1.76, 0.233, 12.058], [8.066, 5.465, 8.734], [5.204, 4.507, 10.954], [9.536, 9.38, 12.512], [8.619, 6.443, 6.181], [5.19, 9.317, 8.067], [2.451, 5.576, 8.491], [8.099, 9.102, 5.847], [5.591, 3.985, 21.966], [4.121, 7.486, 23.353], [2.826, 2.239, 23.728], [1.577, 5.844, 20.02], [5.268, 9.236, 23.779], [4.001, 5.458, 19.194], [0.744, 2.166, 15.204], [8.121, 3.987, 21.776], [9.798, 10.438, 19.484], [6.708, 5.736, 22.257], [1.457, 2.239, 22.253], [1.576, 2.234, 20.077], [9.101, 3.615, 15.854], [0.038, 8.688, 15.309], [1.458, 9.238, 22.251], [2.365, 1.591, 16.424], [0.019, 2.236, 23.78], [1.192, 0.382, 19.287], [6.927, 5.757, 20.083], [2.826, 9.24, 23.726], [2.825, 5.742, 23.727], [4.121, 0.486, 23.356], [8.0, 4.013, 19.505], [2.611, 10.358, 17.836], [0.494, 6.084, 18.076], [2.891, 7.952, 14.835], [5.728, 10.49, 13.681], [6.914, 2.327, 20.168], [5.674, 6.075, 18.198], [2.871, 7.488, 21.769], [0.6, 1.286, 17.493], [5.266, 5.735, 23.779], [9.798, 6.16, 16.411], [8.076, 5.738, 23.732], [4.593, 8.038, 18.71], [7.976, 0.629, 19.586], [0.341, 3.988, 21.967], [7.09, 9.245, 20.066], [0.342, 7.488, 21.966], [0.02, 9.237, 23.779], [9.372, 7.487, 23.359], [9.46, 5.354, 19.214], [8.486, 10.327, 16.718], [2.588, 3.9, 19.299], [0.462, 0.992, 12.712], [9.043, 8.345, 16.465], [4.12, 3.985, 23.357], [8.121, 0.487, 21.774], [2.144, 7.396, 17.764], [8.077, 2.239, 23.734], [8.123, 7.486, 21.774], [9.503, 1.728, 16.339], [6.339, 0.396, 18.327], [6.708, 2.238, 22.259], [1.772, 9.081, 20.123], [5.286, 6.128, 16.327], [8.55, 2.267, 18.249], [2.871, 0.488, 21.77], [5.593, 0.488, 21.966], [9.374, 0.486, 23.357], [0.342, 0.487, 21.962], [1.456, 5.739, 22.253], [6.77, 10.275, 15.346], [5.268, 2.236, 23.783], [6.709, 9.237, 22.256], [3.297, 8.881, 16.607], [5.595, 7.486, 21.965], [9.371, 3.987, 23.36], [8.077, 9.24, 23.731], [2.906, 7.416, 19.649], [2.868, 3.988, 21.772], [0.018, 5.738, 23.781], [6.638, 4.286, 18.038], [7.464, 8.382, 11.298], [6.375, 6.37, 14.524], [8.484, 7.431, 19.684], [3.928, 9.29, 13.368], [5.723, 2.337, 17.709], [4.79, 2.08, 13.855], [0.894, 7.617, 13.817], [0.494, 5.052, 14.417], [1.552, 3.514, 14.142], [6.056, 9.102, 18.324], [9.982, 7.917, 18.235], [2.096, 3.92, 12.405], [3.162, 0.086, 15.349], [7.184, 7.619, 17.899], [1.412, 4.322, 17.821], [8.754, 0.797, 14.358], [3.541, 2.598, 17.97], [5.281, 9.31, 16.459], [6.034, 1.701, 15.697]]}, "structure_after_r2SCAN": {"cell_angstrom": [10.5, 10.5, 29.0], "elements": "O O O O O O O O O Si O O Si Si O Si Si Si O O O O O O O Si O O O O O Si O O O O O O O O O O Si Si Si O Si O O O Si O O O Si Si O O Si Si Si O Si O Si Si O O Si O Si Si O Hf O O O O O O O Hf Hf O O O Hf Hf O Hf O O O Hf Hf O Hf O O O Hf O O O O O O Hf O O O O Hf O O Hf O Hf Hf O O O O Hf O Hf O O O O O Hf O Hf Hf O Hf Hf O Hf O Hf O O O O Eu Eu Eu Eu Eu Eu O Ga Ga O O O O O O O O O", "tags": "10010001001010111010110111011000110111100011001000000010111011111011000022212112122111212112221111111212121121222111112212211211122222122122212211111111111111111111", "positions_angstrom": [[4.05, 0.875, 9.587], [7.977, 2.748, 6.844], [0.426, 9.484, 7.426], [5.459, 7.471, 12.65], [2.584, 2.646, 5.716], [4.185, 0.449, 6.177], [9.515, 9.741, 5.239], [1.822, 5.445, 9.991], [2.039, 4.202, 7.743], [7.746, 1.691, 8.039], [1.866, 9.152, 12.396], [6.371, 1.012, 7.583], [2.47, 1.351, 9.459], [0.568, 9.525, 5.8], [8.58, 5.717, 14.01], [5.394, 5.378, 9.571], [1.493, 4.11, 10.925], [9.56, 9.828, 8.214], [6.493, 0.237, 10.16], [1.297, 8.131, 5.302], [8.749, 6.2, 9.95], [6.356, 2.453, 11.792], [8.597, 4.931, 5.602], [9.781, 7.057, 11.842], [7.648, 2.361, 9.503], [9.468, 0.514, 12.827], [0.085, 3.268, 6.214], [7.81, 4.759, 11.709], [5.927, 6.835, 9.994], [8.351, 9.051, 7.458], [9.152, 0.88, 8.044], [5.559, 10.349, 6.835], [5.838, 4.307, 13.486], [10.384, 4.414, 11.271], [2.138, 6.81, 7.478], [1.626, 0.28, 10.329], [9.575, 9.176, 9.757], [8.564, 1.106, 11.615], [3.231, 3.033, 14.98], [9.245, 4.48, 8.186], [2.243, 1.184, 7.869], [7.773, 6.522, 7.553], [9.218, 5.537, 11.365], [5.967, 7.9, 11.188], [9.147, 3.828, 6.678], [1.614, 5.299, 5.42], [6.357, 4.105, 11.998], [8.038, 7.598, 5.217], [1.598, 0.23, 5.467], [6.657, 4.666, 8.813], [1.607, 3.85, 6.224], [4.051, 5.562, 8.736], [10.165, 6.702, 6.582], [6.602, 9.758, 5.696], [7.254, 1.502, 10.813], [1.216, 6.734, 6.143], [3.195, 0.861, 12.448], [7.67, 8.439, 14.936], [5.097, 10.138, 9.56], [2.69, 1.112, 6.299], [9.661, 5.103, 15.007], [1.978, 2.806, 10.025], [9.106, 8.498, 11.19], [4.82, 9.022, 10.735], [1.779, 0.226, 11.967], [8.066, 5.465, 8.734], [5.194, 4.557, 10.946], [9.546, 9.413, 12.463], [8.619, 6.443, 6.181], [5.19, 9.317, 8.067], [2.451, 5.576, 8.491], [8.099, 9.102, 5.847], [5.703, 4.08, 21.722], [4.233, 7.58, 23.11], [2.938, 2.333, 23.485], [1.666, 5.938, 19.776], [5.38, 9.33, 23.535], [4.108, 5.53, 19.002], [0.833, 2.2, 15.075], [8.232, 4.081, 21.532], [9.862, 10.444, 19.294], [6.82, 5.83, 22.013], [1.569, 2.333, 22.01], [1.645, 2.328, 19.858], [9.217, 3.715, 15.682], [0.186, 8.927, 15.164], [1.57, 9.332, 22.008], [2.436, 1.625, 16.31], [0.131, 2.33, 23.536], [1.253, 0.442, 19.123], [7.065, 5.855, 19.87], [2.938, 9.335, 23.482], [2.936, 5.836, 23.484], [4.233, 0.58, 23.112], [8.128, 4.121, 19.293], [2.684, 10.427, 17.68], [0.629, 6.163, 17.806], [2.985, 7.999, 14.766], [5.869, 10.528, 13.492], [7.024, 2.433, 19.929], [5.792, 6.169, 18.06], [2.983, 7.582, 21.525], [0.67, 1.333, 17.352], [5.378, 5.829, 23.535], [9.931, 6.312, 16.113], [8.187, 5.833, 23.489], [4.676, 8.14, 18.487], [8.069, 0.723, 19.362], [0.453, 4.082, 21.723], [7.17, 9.348, 19.849], [0.454, 7.582, 21.722], [0.131, 9.332, 23.535], [9.484, 7.581, 23.115], [9.579, 5.437, 18.908], [8.579, 10.432, 16.595], [2.66, 3.986, 19.093], [0.497, 1.018, 12.602], [9.203, 8.51, 16.284], [4.232, 4.079, 23.113], [8.233, 0.582, 21.531], [2.279, 7.461, 17.553], [8.189, 2.334, 23.49], [8.234, 7.58, 21.531], [9.601, 1.82, 16.207], [6.432, 0.491, 18.13], [6.82, 2.332, 22.015], [1.864, 9.146, 19.904], [5.361, 6.195, 16.208], [8.69, 2.365, 18.071], [2.983, 0.582, 21.526], [5.705, 0.582, 21.723], [9.486, 0.58, 23.114], [0.454, 0.582, 21.719], [1.568, 5.833, 22.009], [6.903, 10.36, 15.149], [5.38, 2.331, 23.54], [6.821, 9.331, 22.012], [3.426, 8.953, 16.481], [5.707, 7.581, 21.722], [9.483, 4.081, 23.117], [8.189, 9.334, 23.488], [3.002, 7.486, 19.437], [2.98, 4.082, 21.528], [0.13, 5.832, 23.538], [6.785, 4.413, 17.834], [7.498, 8.393, 11.235], [6.503, 6.446, 14.41], [8.689, 7.58, 19.457], [4.014, 9.305, 13.258], [5.782, 2.464, 17.533], [4.813, 2.108, 13.733], [0.97, 7.599, 13.768], [0.651, 5.099, 14.275], [1.68, 3.56, 14.075], [6.175, 9.187, 18.104], [10.206, 8.016, 17.964], [2.232, 3.934, 12.341], [3.31, 0.173, 15.218], [7.312, 7.708, 17.681], [1.531, 4.408, 17.576], [8.811, 0.879, 14.256], [3.581, 2.659, 17.824], [5.416, 9.367, 16.236], [6.18, 1.751, 15.516]]}, "run_times": ["melt and quench of 2 cells with the learned potential PET-MAD, 64 runs (164 atoms): 2,820 to 4,438 s each on 4 vCPUs (AMD EPYC, Intel Xeon).", "r²SCAN relaxation in VASP, 128 runs (164 atoms): 998 to 4,667 s each on 16 vCPUs (AMD EPYC, Intel Xeon).", "HSE06 single point in VASP, 4 runs (164 atoms): 1,735 to 1,908 s each on 16 vCPUs (AMD EPYC, Intel Xeon)."]}